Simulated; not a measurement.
{"formula": "TaV3Ru4", "space_group": "R-3m", "property": "plasma frequency and Fermi velocity", "method": {"name": "r²SCAN", "program": "The DFT code and BoltzTraP2 26.3.1", "known_error": "In our tests on 28 metals, its plasma frequencies missed the measured ones by 13% in the median and were mostly too high, most of all in the magnets Fe and FeSn, at 1.7 and 2.6 times the measured."}, "notes": ["BoltzTraP2 interpolated the bands from 512 irreducible k-points. The sums over the Fermi surface are at 300 K, without spin–orbit coupling. The plasma frequency is Drude's, unscreened. All electrons are taken to have one mean free path λ, which isn't calculated. Correlations that make electrons heavier are left out.", "These are the figures of the magnetic order that is given, and can change much with that order.", "The remaining notes are on the crystal's structure and ground state.", "r²SCAN can give a metal moments that are too large, or that the real one lacks, and can choose the wrong order."], "values": {"plasma_frequency_eV": 4.02, "rms_fermi_velocity_1e5_m_per_s": 3.29, "resistivity_times_mean_free_path_1e-16_ohm_m2": 11.5, "lowest_plasma_frequency_eV": 3.34, "highest_plasma_frequency_eV": 4.32, "resistivity_times_mean_free_path_along_best_axis_1e-16_ohm_m2": 9.86, "resistivity_times_mean_free_path_along_worst_axis_1e-16_ohm_m2": 17.0, "spin_polarisation_of_current_percent": -7}, "structure": {"cell": {"a": 4.296, "c": 21.219}, "sites": [["Ta", "3a", 0, 0, 0], ["V", "3b", 0, 0, 0.5], ["V", "6c", 0, 0, 0.242], ["Ru", "6c", 0, 0, 0.1224], ["Ru", "6c", 0, 0, 0.3746]], "relaxed_in": "r²SCAN", "starting_structure": "a calculated one from the Alexandria database"}, "ground_state": {"method": "r²SCAN", "program": "dft", "energy_above_hull_meV_per_atom": 57, "magnetic_order": "ferromagnetic"}, "notes_on_the_results": {"notes": ["The plasma frequency is 4.32 eV in the ab plane and 3.34 along c, with a root mean square of 4.02.", "The resistivity times λ is 9.86 × 10⁻¹⁶ Ω m² in the ab plane and 17.0 along c, with a harmonic mean of 11.5.", "The mean plasma frequency is 2.75 eV for the majority spin and 2.94 eV for the minority spin, which add in squares. In these sums the two spins have 0.65 and 0.16 states per eV and atom, with root-mean-square velocities of 2.51 and 5.43 × 10⁵ m/s. With one relaxation time, the current's spin polarisation is 7%, in favour of the minority spin."]}, "run_times": {"this_property": ["r²SCAN single point with band energies, 5 runs (8 atoms, 864 k-points, spin-polarised): from 12 s (bands at 213 k-points) to 25 s (bands at 320 k-points) on 16 vCPUs (AMD EPYC), summing to 92 s.", "BoltzTraP2, band interpolation and Boltzmann transport, 3 runs (8 atoms, 13 bands): from 16 s (98 irreducible k-points) to 19 s (213 irreducible k-points) on 4 vCPUs (Intel Xeon), summing to 51 s.", "Together these used 28 vCPU-minutes."]}}